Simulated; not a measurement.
{"property": "binding energies and charge levels of a defect pair", "host": "zinc-blende GaAs", "formula": "GaAs", "space_group": "F-43m", "defect": "Te on a site of As next to an interstitial H", "symbol": "Te_As–H_i", "method": "The defects' values and the gaps are calculated by DFT, and not measured. The main ones are the hybrid HSE06's, with r²SCAN's beside them where those were obtained. The program is the DFT code, a plane-wave PAW code, at 420 eV, with one mean-value k-point in each supercell. In every functional the cell is held at r²SCAN's lattice, and the host's sites and the distances between them are r²SCAN's. At each charge r²SCAN relaxed many starts in the small cell (sites, bonds made or broken, spins and random moves), and the best of those in the main cell. HSE06 then relaxed the best few at the charges that might be stable, with further starts where a carrier might settle on one atom. In the main cell the lowest states' energies add r²SCAN's change from that k-point to a 2×2×2 mesh. Charged cells have Kumagai and Oba's correction (Phys. Rev. B 89, 195205), by our own code, with the static permittivity. Band edges are the perfect crystal's in the same functional, a hybrid's from a coarse mesh plus r²SCAN's change to a fine one, and they aren't shifted to the measured gap. As a check of the size, r²SCAN's lowest structures were relaxed again in the large cell. There is no spin–orbit coupling, dispersion term or vibrational energy. Each run's spin is collinear and fixed. Open shells with no net spin were tried only on dangling bonds in a covalent crystal, or where some moments had turned over by themselves. Holes on separate anions were mostly tried only with parallel spins, so their net spin is undecided.", "known_error": "Against 60 measured levels of pairs, most of them in Si and none a deep one in an oxide, this method's HSE06 missed by 0.09 eV on average and by at most 0.42, so close levels or spins may be in the wrong order, and 14 of the 60 came out metastable or at or beyond a band's edge. Against 18 measured binding energies HSE06 missed by 0.21 eV on average and by at most 0.74, nearly always binding too strongly. Other functionals' values weren't checked against measurements. Levels in wide-gap oxides and nitrides are probably less sure, since they move with the share of exact exchange. The large cell moved about 95% of r²SCAN's levels and bindings by 0.09 eV or less, though it tends to move a layered host's further. Searching 61 defects again, with three times the random moves, found a lower state in HSE06 for 5 of them, by 0.2 to 0.5 eV, and at 7 of 183 stable charges.", "definitions": "The two parts are nearest neighbours of their kinds of site, and an interstitial lies beside its partner or on an atom beside it. A binding energy is the separate parts' energy less the pair's, so it's positive where they attract. At a fixed charge the parts share it in the cheapest way that their counted states allow, which may leave a hole (h⁺) or an electron (e⁻) to the crystal. At a given Fermi level each has its own stable charge, and electrons come and go at that level. A neutral defect is the lowest of its neutral state and its charged ones with their carriers given to the crystal, at the band's edge or self-trapped. Each charge has the lowest sites, shape and spin that were found for it, so a level may join states on unlike sites. Levels are thermodynamic. Stable charges, structures and unlabelled values are HSE06's. A level at or just beyond an edge is of a localised state, and may lie inside the real gap, above all where HSE06's is too narrow. Another functional's values are for the same charges, from its own valence band, and may lie outside its own gap. They're left out where no such state was obtained in it, or its lowest isn't counted. A state isn't counted if a carrier has over 30% of its weight spread on the far half of the atoms, so shallow, hydrogen-like levels are missing, and such a donor or acceptor shows as charged across the gap. Nor is one in which the host breaks down at an extreme charge, by joining its anions with more holes than the parts bring or by further atoms leaving their sites, though most that have a milder charge's shape do count, as do most pairs with v_O at +2. Such states weren't searched in full. A state's energy is its cell's less the perfect cell's, with its electrons exchanged at the valence band's top and no reservoir for its atoms. Its nearest atoms are in Å from its middle. An atom's moment is the spin in its share of the cell, which can be a neighbour's dangling bond's. A small v is a vacancy.", "notes_with_values_in_HSE06_unless_they_name_another_method": [], "band_gap_eV": {"HSE06": 1.35, "r2SCAN": 0.96}, "binding_energies": {"at_fixed_charge": [{"reaction": "Te_As(+1) + H_i(+1) → Te_As–H_i(+2)", "binding_eV": {"HSE06": -0.39, "r2SCAN": -0.38, "r2SCAN_in_the_large_cell": -0.38}}, {"reaction": "Te_As(+1) + H_i(-1) → Te_As–H_i(0)", "binding_eV": {"HSE06": 0.78, "r2SCAN": 0.77, "r2SCAN_in_the_large_cell": 0.77}}], "by_fermi_level_in_HSE06": [{"fermi_level": "the valence band's top", "reaction": "Te_As(+1) + H_i(+1) → Te_As–H_i(+2)", "binding_eV": {"HSE06": -0.39}}, {"fermi_level": "mid-gap", "reaction": "Te_As(+1) + H_i(+1) + 2 e⁻ → Te_As–H_i(0)", "binding_eV": {"HSE06": 0.31}}, {"fermi_level": "the conduction band's bottom", "reaction": "Te_As(+1) + H_i(-1) → Te_As–H_i(0)", "binding_eV": {"HSE06": 0.78}}], "between_neutral_defects_in_HSE06": {"binding_eV": {"HSE06": 1.66}, "with_their_carriers_in_the_crystal": ["Te_As(+1)", "H_i(+1)"]}}, "stable_charges_in_HSE06": [2, 0], "charge_transition_levels": [{"transition": "(+2/0)", "above_valence_band_eV": {"HSE06": 0.32, "r2SCAN": 0.13, "r2SCAN_in_the_large_cell": 0.13}, "below_conduction_band_in_HSE06_eV": 1.03}], "levels_of_metastable_charges_between": [{"transition": "(+2/+1)", "above_valence_band_eV": {"HSE06": 1.01}, "below_conduction_band_in_HSE06_eV": 0.34}], "parts_alone": {"Te_As": {"stable_charges_in_HSE06": [1], "charge_transition_levels": []}, "H_i": {"stable_charges_in_HSE06": [1, -1], "charge_transition_levels": [{"transition": "(+1/-1)", "above_valence_band_eV": {"HSE06": 0.91, "r2SCAN": 0.7, "r2SCAN_in_the_large_cell": 0.7}, "below_conduction_band_in_HSE06_eV": 0.44}], "levels_of_metastable_charges_between": [{"transition": "(0/-1)", "above_valence_band_eV": {"HSE06": 0.43, "r2SCAN": 0.3, "r2SCAN_in_the_large_cell": 0.31}, "below_conduction_band_in_HSE06_eV": 0.92}]}}, "states": [{"method": "HSE06, with r²SCAN's change to the finer mesh in its energy", "charge": 2, "stable_for_fermi_levels_eV": [0.0, 0.32], "net_spin_μB": 0, "structure": "One Te lies on a 4-fold site of As, with 4 Ga at 2.63 to 2.71 Å and 1 H at 3.10 Å. One H lies between the sites, with 1 As at 1.54 Å and 1 Ga at 1.86 Å. Those two atoms are 3.10 Å apart. Of the host's other atoms, these have drawn apart: Ga–As from 2.45 to 3.36 Å.", "energy_eV": {"HSE06": -2142.136}, "of_which_Kumagai_Oba_correction_eV": 0.413, "nearest_atoms": ["Te 0.28 -1.08 -1.08", "H -0.28 1.08 1.08", "As 0.50 2.01 2.02", "Ga -1.64 0.19 0.18", "Ga -1.30 -2.62 -2.62", "Ga 1.82 -2.60 0.54", "Ga 1.82 0.54 -2.60", "Ga 1.77 3.31 0.34", "Ga 1.77 0.34 3.31", "Ga -1.21 3.29 3.29", "As -2.67 -1.12 1.87", "As -2.67 1.88 -1.13"]}, {"method": "HSE06, with r²SCAN's change to the finer mesh in its energy", "charge": 1, "stable_for_fermi_levels_eV": null, "net_spin_μB": 1, "structure": "One Te lies on a 4-fold site of As, with 4 Ga at 2.66 to 2.68 Å and 1 H at 3.25 Å. One H lies between the sites, with 1 Ga at 1.65 Å and 1 As at 1.72 Å. Those two atoms are 3.25 Å apart. Of the host's other atoms, these have drawn apart: Ga–As from 2.45 to 3.37 Å. Its largest moments, in μB, are 0.36 on As, 0.15 on H and 0.14 on Ga.", "energy_eV": {"HSE06": -2141.123}, "of_which_Kumagai_Oba_correction_eV": 0.118}, {"method": "HSE06, with r²SCAN's change to the finer mesh in its energy", "charge": 0, "stable_for_fermi_levels_eV": [0.32, 1.35], "net_spin_μB": 0, "structure": "One Te lies on a 4-fold site of As, with 4 Ga at 2.64 to 3.20 Å. One H lies between the sites, with 1 Ga at 1.62 Å. Those two atoms are 4.82 Å apart.", "energy_eV": {"HSE06": -2141.492}, "of_which_Kumagai_Oba_correction_eV": 0, "nearest_atoms": ["Te -1.39 1.39 -1.39", "H 1.39 -1.39 1.39", "Ga 0.46 -0.46 0.46", "Ga 2.78 -2.78 -0.07", "Ga -0.07 -2.78 2.78", "Ga 2.78 0.08 2.78", "Ga -2.98 2.98 0.00", "Ga -2.98 0.00 -2.98", "Ga 0.00 2.98 -2.98", "As 4.20 -1.35 1.35", "As 1.35 -4.20 1.35", "As 1.35 -1.35 4.20", "As 1.40 -1.40 -1.57", "As -1.57 -1.40 1.40", "As 1.40 1.57 1.40"], "next_state_found": {"method": "HSE06", "higher_by_eV": {"HSE06": 0.51}, "net_spin_μB": 0, "structure": "One H lies between the sites, with 1 Ga at 1.66 Å. One Te lies on a 4-fold site of As, with 4 Ga at 2.65 to 2.67 Å and 1 H at 2.89 Å. Those two atoms are 2.89 Å apart."}}], "search": {"charges_tried": [-2, -1, 0, 1, 2, 3, 4], "r2SCAN_relaxations_in_the_small_cell": 366, "r2SCAN_relaxations_in_the_main_cell": 29, "HSE06_relaxations": 4}, "host_crystal": {"lattice": "relaxed in r²SCAN", "primitive_cell_Å": ["2.8335 -2.8335 0.0000", "-2.8335 0.0000 -2.8333", "2.8335 2.8335 0.0000"], "atoms_Å": ["Ga 0.0000 0.0000 0.0000", "As 1.4167 -1.4167 -1.4167"], "static_permittivity_in_r2SCAN_xx_yy_zz": [13.6, 13.6, 13.6], "supercells": {"small": {"atoms": 64, "nearest_image_Å": 11.3}, "main": {"atoms": 216, "nearest_image_Å": 17.0, "matrix": [[3, 6, 3], [3, 0, 3], [3, 0, -3]], "k_point": [0.23, -0.23, -0.25]}, "large": {"atoms": 440, "nearest_image_Å": 23.7}}}, "run_times": ["search of many r²SCAN relaxations, four at a time, in the small cell, 11 runs (64 to 65 atoms): 895 to 2,944 s each on 16 vCPUs (AMD EPYC).", "r²SCAN relaxation, in the main cell: 72 s on 32 vCPUs (AMD EPYC).", "r²SCAN relaxation, in the main cell, 29 runs: 7 to 19 s each on one H100.", "HSE06 band edges, in the primitive cell (2 atoms): 15 s on 32 vCPUs (AMD EPYC).", "r²SCAN band edges, in the primitive cell, 2 runs (2 atoms): 6 to 25 s each on 32 vCPUs (AMD EPYC).", "HSE06 relaxation, in the main cell, 5 runs: 16 to 55 s each on one H100.", "r²SCAN single point, in the main cell on 2×2×2 k-points: 273 s on 32 vCPUs (AMD EPYC).", "r²SCAN single point, in the main cell on 2×2×2 k-points, 11 runs: 11 to 21 s each on one H100.", "r²SCAN single point, in the main cell, 3 runs: 5 to 8 s each on one H100.", "r²SCAN relaxation, in the large cell, 3 runs: 14 to 21 s each on one H100."]}